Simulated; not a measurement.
{"material": "amorphous Ge₃₀Nb₂₆Ta₂₄Hf₂₀ oxide", "nominal_atomic_percent": {"Ge": 9.23, "Hf": 6.15, "Nb": 8.0, "O": 69.23, "Ta": 7.38}, "how_its_cells_were_made": "The learned potential PET-MAD-S 1.6 cooled 6 melts of about 101 atoms (starting temperature 3300 to 3700 K) at 73 to 81 K/ps, with its pressure corrected to DFT's, to 45% of their starting temperature, and then to 300 K in a few ps. VASP, in r²SCAN+rVV10 without spin, then relaxed each glass's atoms and volume at 0 K. Springs kept the hot anions from pairing. So fast a quench leaves more disorder than a real glass has, and the composition may really crystallise or unmix.", "cell": "Number 6 of 6. One cell's values scatter about the glass's.", "atoms_in_the_cell": {"Ge": 10, "Hf": 6, "Nb": 9, "O": 72, "Ta": 7}, "structure": {"method": "A learned potential's quench, last relaxed in r²SCAN+rVV10 by our DFT code.", "cubic_cell_side_angstrom": 11.305, "positions_angstrom": {"Ge": [[10.43, 8.27, 2.5], [10.31, 9.93, 5.28], [10.83, 1.64, 0.64], [8.71, 3.08, 9.78], [10.34, 9.99, 8.37], [2.84, 5.65, 5.64], [2.93, 5.44, 2.44], [9.09, 7.01, 5.3], [6.92, 5.22, 0.2], [7.68, 8.02, 1.0]], "Hf": [[10.96, 5.05, 7.7], [4.81, 3.6, 9.87], [2.04, 10.75, 7.01], [4.12, 7.33, 10.91], [8.0, 4.11, 3.36], [1.26, 4.73, 10.52]], "Nb": [[8.38, 0.84, 3.22], [5.28, 10.88, 9.57], [3.85, 8.42, 7.88], [5.72, 3.84, 6.0], [6.49, 1.64, 7.7], [8.62, 10.91, 11.03], [5.02, 0.33, 4.57], [2.23, 10.81, 0.16], [2.12, 3.16, 7.25]], "O": [[1.02, 1.05, 4.04], [0.1, 9.69, 2.99], [7.64, 7.91, 5.63], [9.61, 4.27, 8.95], [8.13, 11.07, 1.81], [10.93, 6.6, 2.78], [3.43, 3.04, 8.42], [0.04, 3.14, 6.03], [0.92, 3.62, 8.71], [10.99, 5.96, 0.12], [5.33, 1.62, 9.25], [1.54, 5.19, 6.69], [5.09, 1.53, 6.1], [8.58, 5.72, 4.28], [9.95, 6.33, 6.62], [3.72, 10.48, 8.08], [6.37, 11.08, 7.96], [9.16, 4.4, 1.79], [2.4, 11.1, 2.05], [2.11, 6.9, 10.91], [5.09, 2.74, 0.43], [9.08, 2.65, 4.28], [3.65, 4.04, 5.89], [1.63, 5.01, 1.41], [3.82, 3.98, 2.66], [8.64, 8.27, 2.44], [6.23, 5.64, 6.18], [2.74, 8.82, 3.42], [2.03, 1.43, 6.74], [5.75, 3.66, 7.96], [0.23, 3.87, 3.34], [6.94, 0.35, 4.42], [3.19, 10.89, 5.05], [3.89, 6.9, 6.2], [8.09, 6.48, 0.23], [5.32, 8.84, 6.65], [3.61, 9.09, 0.79], [7.23, 2.26, 2.47], [9.09, 10.86, 9.21], [1.47, 9.42, 10.49], [10.07, 8.31, 4.53], [9.69, 0.07, 4.55], [3.8, 6.89, 8.93], [9.59, 9.63, 6.83], [3.71, 0.15, 10.61], [5.95, 8.1, 1.12], [3.13, 4.32, 10.56], [6.51, 4.68, 1.82], [8.32, 9.09, 11.09], [7.22, 2.77, 6.2], [4.89, 8.96, 9.72], [5.42, 5.63, 10.69], [10.23, 1.62, 2.34], [8.09, 1.97, 8.59], [7.25, 3.84, 10.45], [0.03, 3.4, 0.38], [0.46, 10.93, 8.18], [10.58, 8.49, 9.21], [5.14, 10.05, 3.38], [10.89, 8.41, 0.79], [9.26, 1.9, 10.96], [2.15, 8.66, 7.3], [6.04, 3.87, 4.1], [10.31, 11.14, 0.41], [0.47, 6.15, 9.12], [1.12, 1.03, 0.03], [0.74, 10.09, 5.48], [5.33, 7.37, 3.8], [4.65, 1.48, 3.21], [2.36, 5.96, 4.01], [6.63, 11.18, 10.78], [3.88, 6.68, 1.69]], "Ta": [[1.71, 10.51, 3.69], [0.38, 7.71, 10.55], [10.94, 4.98, 1.8], [5.35, 3.01, 2.21], [11.04, 2.4, 4.33], [5.83, 7.4, 5.55], [4.36, 8.6, 2.5]]}}, "density": {"method": "The volume that VASP's r²SCAN+rVV10 gave after the learned potential's quench.", "known_error": "It was 4% from the measured density (root mean square) in 45 oxide glasses and dense films.", "g_per_cm3": 5.81}, "thermal_conductivity": {"method": "Calculated by the harmonic theory of Allen and Feldman, in r²SCAN+rVV10 without spin, by our plane-wave PAW DFT code. That relaxed the cell's atoms again at its volume, to 0.003 eV/Å, and found its force constants by perturbation theory, at 500 eV and Γ. They were interpolated to 4×4×4 wavevectors, with the long-ranged forces of the Born charges. A mode's diffusivity sums its couplings to the others by the heat flux, and we gave that sum's delta function a Gaussian's standard deviation of 1.1 meV, which is four spacings of the lower half of the modes. The modes have Bose–Einstein statistics, and the structure is frozen at every temperature. Anharmonicity, the long free paths of sound waves, any electrons' heat and a film's interfaces are left out.", "known_error": "It usually reads low, and it failed its check on films. For about 55 bulk oxide glasses at room temperature, it gave a median 0.8 of the measured value, and 0.65 to 1.1 for eight in ten. About a quarter of those were measured as diffusivities, which we multiplied by our own heat capacities. For 19 oxide and nitride films the median was 0.8 too, but that range was 0.5 to 1.6, and it predicted the changes between one laboratory's films no better than assuming none. In–Zn and In–Ga–Zn oxides read 0.45 to 0.75, and no oxide of Hf or Zr could be checked. Other temperatures are nearly unchecked, and the cold values can be much lower still, as Si₃N₄'s was at 100 K.", "at_300_k_w_per_m_k": 0.693, "along_x_y_and_z_at_300_k_w_per_m_k": [0.671, 0.7, 0.707], "by_temperature_w_per_m_k": {"100 K": 0.36, "150 K": 0.487, "200 K": 0.577, "250 K": 0.643, "300 K": 0.693, "400 K": 0.758, "500 K": 0.798, "600 K": 0.822}}, "dielectric_response": {"method": "Perturbation theory in r²SCAN+rVV10 by our DFT code, on a shifted 2×2×2 mesh, with the ions' part from the harmonic modes at Γ. One soft mode can dominate that part in a cell.", "known_error": "These weren't themselves checked against measurements. In 356 oxide cells both constants were a median 2% above those of a method in VASP, whose static constant erred by about 25% against measured oxides. That one was 1.6 to 1.8 times too high for five of nine films with much La or Zr, and only 0.4 to 0.6 of the four highest measured constants, those of Nb₂O₅, SrTa₂O₆, LaLuO₃ and a bismuth borate.", "electronic_dielectric_constant": 3.94, "static_dielectric_constant": 15.8, "mean_born_charges_e": {"Ge": 3.97, "Hf": 5.23, "Nb": 5.75, "O": -2.3, "Ta": 6.11}}, "run_times": ["r²SCAN+rVV10 relaxation, perturbation theory with a field and Allen–Feldman sums in our DFT code (104 atoms): 684 s on 16 vCPUs (AMD EPYC)."]}